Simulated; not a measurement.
{"formula": "YMn4Fe8", "space_group": "I4/mmm", "property": "altermagnetism and spin splitting", "method": {"name": "r²SCAN", "program": "dft", "known_error": "Its classing of a given order agreed with a second analysis for all 137 antiferromagnets in our tests, so it is as sure as the calculated order and structure."}, "notes": ["The remaining notes are on the crystal's structure and ground state.", "r²SCAN puts the magnetic metals Cr, Fe and Co too low in energy beside many of their compounds, so one that has been made can seem unstable, most of all where that element is among its competing phases.", "r²SCAN can give a metal moments that are too large, or that the real one lacks, and can choose the wrong order."], "caution": "The crystal's structure or ground state is in some doubt; see the notes after the results.", "structure": {"cell": {"a": 8.668, "c": 4.692}, "sites": [["Y", "2a", 0, 0, 0], ["Mn", "8f", 0.25, 0.25, 0.25], ["Fe", "8i", 0.3611, 0, 0], ["Fe", "8j", 0.2639, 0.5, 0]], "relaxed_in": "r²SCAN", "starting_structure": "a calculated one from the Alexandria database"}, "values": {"is_altermagnet": false, "largest_spin_moment_within_a_sphere_μB": 2.81}, "ground_state": {"method": "r²SCAN", "program": "dft", "energy_above_hull_meV_per_atom": 182, "magnetic_order": "antiferromagnetic"}, "notes_on_the_results": {"notes": ["In the calculated order, spins are opposed in all of the Mn–Mn pairs at 2.35 Å and in none of the Fe1–Fe1 pairs at 2.41 Å. An element's sites are numbered as they come in the structure. The real crystal's pattern can be another.", "It isn't an altermagnet, since a translation takes one spin's atoms to the other's, which makes the two spins' bands the same at every k-point. None of the orders that were searched is one.", "The remaining notes are on the crystal's structure and ground state.", "In its magnetic order, a distortion shifts atoms by up to 0.03 Å, which is averaged out in the structure that is given."]}}